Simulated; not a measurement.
{"formula": "RaIn2O4", "space_group": "P2_1/m", "property": "refractive index and optical absorption", "method": {"name": "r²SCAN by independent particles, moved to HSE06's gap, without excitons, local fields, phonons or spin–orbit coupling", "program": "dft", "known_error": "In our tests on 54 crystals with direct gaps over 1.2 eV, it missed the refractive index measured below the gap by 3% on average, while Abbe numbers were about a quarter too high, and absorption near the edge was often only half the measured."}, "notes": ["The onsets share the error of HSE06's gap. In our tests on 31 oxides and halides of Zn, Cd, Ga, In, Ge, Sn or Sb, HSE06's gap was nearly always narrower than the measured one, by 0.55 eV on average.", "The remaining notes are on the crystal's structure and ground state.", "Nearly all the compounds of Ra from which the hull is built are copies of like elements' compounds, so a missing competing phase is likelier than usual.", "The gap of an oxide of Zn, Cd, In or tetravalent Sn in r²SCAN is often half the real one."], "values": {"refractive_index_at_long_wavelengths": 1.95, "electronic_permittivity": 3.78, "refractive_index_at_589_nm": 1.99, "refractive_index_at_589_nm_by_polarisation": {"along b": 1.98, "perpendicular to the ab plane": 1.99, "along a": 2.0}, "birefringence_at_long_wavelengths": 0.02, "birefringence_at_589_nm": 0.021, "abbe_number": 28, "onset_of_direct_absorption_at_1_per_μm_eV": 3.99, "onset_above_band_gap_eV": 0.61, "onset_of_direct_absorption_at_10_per_μm_eV": 4.49, "direct_absorption_at_589_nm_per_μm": 0, "efficiency_of_an_ideal_solar_cell_0.5_μm_thick_by_direct_absorption_percent": 0.1}, "structure": {"cell": {"a": 6.413, "b": 4.39, "c": 8.253, "beta": 101.1}, "sites": [["Ra", "2e", 0.2303, 0.25, 0.4245], ["In", "2e", 0.3464, 0.25, 0.8716], ["In", "2e", 0.8447, 0.25, 0.8926], ["O", "2e", 0.0412, 0.25, 0.7028], ["O", "2e", 0.1454, 0.25, 0.068], ["O", "2e", 0.5608, 0.25, 0.6979], ["O", "2e", 0.637, 0.25, 0.0683]], "relaxed_in": "r²SCAN", "starting_structure": "a guess, made by putting other elements into another crystal's structure, with its cell estimated from like compounds, by learned potentials and a fit to DFT's volumes"}, "ground_state": {"method": "r²SCAN", "program": "dft", "energy_above_hull_meV_per_atom": 0, "magnetic_order": "none"}, "notes_on_the_results": {"notes": ["Every transition is moved up by 0.88 eV, which makes the least direct gap 3.50 eV, as in HSE06. The band gap in HSE06 is 3.38 eV, and without phonons nothing is absorbed between the two.", "The transition across r²SCAN's least direct gap, at Γ, is weak: its Kane energy 2|p|²/m is 0.03 eV, as a mean over polarisations. The first transition at that point whose mean Kane energy is 1 eV or more lies 0.49 eV higher.", "Direct absorption that is under 1 per μm, but can still matter in a thick piece, begins at the least direct gap of 3.50 eV.", "Some polarisation reaches 1 per μm at 3.98 eV, and at 4.06 eV all of them do, a spread of 0.08 eV. The first polarisation lies along b and the last at 17° from a, 90° apart.", "Up to 11 eV, the mean ε₂, smoothed by 0.1 eV, has peaks of 2.9 at 7.0 eV and 4.2 at 8.3 eV."]}, "run_times": {"this_property": ["HSE06 single point with band energies (14 atoms, 50 k-points, bands at 8 k-points): 33 s on 32 vCPUs (Intel Xeon).", "r²SCAN single point with independent-particle optics, 2 runs (14 atoms, 80 k-points): 46 s (1 k-point for the optics, 34 empty bands) and 27 min (57 empty bands, k·p interpolation between the k-points) on 4 vCPUs (Intel Xeon).", "Together these used 2.1 vCPU-hours."]}}